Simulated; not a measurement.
{"formula": "LaCuZn", "space_group": "C2/m", "property": "optical response and colour of a metal", "method": {"name": "r²SCAN", "program": "dft", "known_error": "In our tests on 21 metals, its reflectance near 633 nm missed the measured one by 4 percentage points in the median, but by 19 to 28 in copper, TiN and AuAl₂, and in an earlier test by 38 in VN."}, "notes": ["The spectrum is that of independent particles, without local fields or spin–orbit coupling. The free electrons' damping isn't calculated, but taken as 0.1 eV. The transitions between bands are smeared by 0.1 eV, and their lifetimes, which would smooth peaks and dips, are left out.", "A reflectance is a flat surface's at normal incidence, and the colour is that of its mirror reflection in daylight. They and ε are means over polarisations. The film is free-standing and has that mean ε, and the sunlight is AM1.5G. The sphere is far smaller than the wavelength, and a value for a range is a mean over photon energy.", "r²SCAN puts the filled d bands of Cu too high, so any transitions from them begin too low, in a true metal by some tenths of an eV. r²SCAN misplaces the f levels of La, so the transitions from or to them are unreliable.", "The lowest plasmon is taken as the first energy at which ε₁ rises through zero with an ε₂ under 2, or under 5 if that zero is sharp. The strongest peak of energy loss can lie far higher. Over 8 eV ε₁ often grazes zero, so the plasmon can be many eV wide, and another zero could have counted. Its energy hasn't been tested against measurement."], "values": {"unscreened_plasma_energy_of_free_electrons_eV": 3.61, "least_unscreened_plasma_energy_over_polarisations_eV": 3.19, "polarisation_of_plasmon_and_onset": "in the direction in which the crystal conducts best", "lowest_plasmon_eV": 12.39, "interband_onset_eV": null, "reflectance_percent": {"450 nm": 54, "550 nm": 61, "633 nm": 63, "650 nm": 63}, "permittivity_at_633_nm": {"ε1": -8.6, "ε2": 19}, "interband_ε2": {"0.5 eV": 80, "0.75 eV": 52, "1 eV": 48, "1.25 eV": 34, "1.5 eV": 26, "2 eV": 18, "3 eV": 9.2, "5 eV": 6.4}, "plasmonic_quality_−ε1/ε2_at_633_nm": 0.45, "colour_CIELAB": {"L*": 82, "a*": -2, "b*": 6, "C*": 6}, "sunlight_absorbed_by_an_opaque_piece_percent": 36, "daylight_through_a_10_nm_film_percent": 26, "width_of_hyperbolic_range_eV": 0.0, "absorption_of_a_small_sphere_in_water_um2_per_um3": {"400 to 700 nm": 21, "700 to 1350 nm": 4.7}, "mean_interband_ε2_from_800_to_2500_nm": 45}, "structure": {"cell": {"a": 9.939, "b": 4.488, "c": 7.257, "beta": 129.61}, "sites": [["La", "4i", 0.051, 0, 0.2943], ["Cu", "4i", 0.3452, 0, 0.2899], ["Zn", "4i", 0.3245, 0, 0.8969]], "relaxed_in": "r²SCAN", "starting_structure": "a calculated one from the Alexandria database"}, "ground_state": {"method": "r²SCAN", "program": "dft", "energy_above_hull_meV_per_atom": 12, "magnetic_order": "none"}, "notes_on_the_results": {"notes": ["The free electrons' plasma energy is 3.61 eV (4.2 along b, 3.4 at 22° from a and 3.2 at 18° from c). The plasmon is given for light polarised in the direction in which the crystal conducts best. With the transitions between bands, the lowest plasmon lies at 12.39 eV, where that polarisation's ε₁ rises through zero and ε₂, with the free electrons' part, is 0.48.", "For light polarised in the direction in which the crystal conducts best, the ε₂ of the transitions between bands is already over 1 at 0.3 eV, the lowest energy that is looked at, so no onset is given. A clear window, in which it stays under 1 just above the plasmon, is looked for only where the plasmon lies under 5 eV.", "At 633 nm, by axis, ε is −13 + 24i at 4° from a, −9.3 + 16i along b and −3.6 + 17i nearly perpendicular to the ab plane. Depending on the polarisation, the reflectance runs from 56 to 68%, a contrast of 12 points.", "The absorption of a small sphere of it in water has no strong, clear peak between 0.5 and 5 eV, but rises to 81 μm² per μm³ by 5 eV. The sphere's plasmon needs ε₁ near −3.5 and a small ε₂.", "From 0.58 eV to 1.02 eV, ε₁ is negative for one polarisation and positive for another. But to count as hyperbolic it has to be larger in size than ε₂ in both, and no such range is 0.05 eV wide. Within that stretch it comes nearest at 0.88 eV, where ε is −18 + 39i nearly perpendicular to the ab plane and 13 + 65i at 5° from a.", "The remaining notes are on the crystal's structure and ground state.", "Another structure of this formula, one from Alexandria in space group Pnma, lies 5 meV per atom below the crystal."]}, "run_times": {"this_property": ["r²SCAN single point with independent-particle optics (6 atoms, 500 k-points, 250-point k-mesh for the optics, 104 bands, k·p interpolation between the k-points): 81 s on 4 vCPUs (AMD EPYC)."]}}